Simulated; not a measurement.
{"material": "Cmcm BaPd(010) on P6₃/mmc CrSb(10-11)", "family": "joints between two conductors", "design": {"substrate": "CrSb", "film": "BaPd", "fit": 1}, "method": "One abrupt interface between two stoichiometric slabs in vacuum, at 0 K, with the film strained to the substrate. Indices are on the axes of each space group's standard setting. Each crystal was relaxed beforehand in r²SCAN+rVV10 in VASP. The learned potential PET-MAD ranked its faces and endings, and with D3 chose the arrangement, and but for magnetic metals and some other magnets set the film's thinning and inner displacements and each slab's far face, which DFT holds as they are. r²SCAN+rVV10 in our DFT code (PAW, 480 eV, dipole correction) relaxed up to 6 Å on each side of the interface, and the same atoms of each slab alone, for up to three pairs of endings. The values are those of the pair with the highest work of separation less the cost of its two cuts, which is the potential's less what the bare slabs gain in DFT.", "check_against_measurements": {"summary": "The works were compared with published values for 30 pairs. The 6 pairs of solid elements, whose values rest on estimated surface energies, were 0.27 J/m² off (root mean square), but the 24 of a metal on a carbide, nitride or boride, mostly measured as liquid drops and then raised by 28% (the median by which the solid metals' calculated surface energies exceed their liquids' measured surface tensions), were 1.3 J/m² too high on average, and their differences hardly beat predicting none (1.15 against 1.26 J/m²). The work functions of 41 faces, nearly all of elements, were 0.31 eV off, and 0.11 eV too low on average. Works between other compounds, and the distance, are unchecked. About a fifth of the library was added after this comparison: most of its magnets, ordered alloys and semimetals, every crystal of over 24 atoms, and those with Pr, Nd or a noble gas.", "properties": {"work of separation": {"bar": "missed, with an error in a change of 1.18 J/m², against a bar of 0.45 and 1.44 for predicting no change", "least_change_taken_as_resolved": "1.45 J/m²"}, "contact potential": {"bar": "missed, with an error in a change of 0.41 eV, against a bar of 0.30 and 0.82 for predicting no change", "least_change_taken_as_resolved": "0.45 eV"}}}, "warnings": ["r²SCAN often makes a magnetic metal's moments too large, as it may CrSb's.", "Nothing tests how far the two crystals would react in time, or whether this interface could be grown. Other faces, endings or oxygen contents can give very different values."], "caution": "Some of these results are doubtful; see the notes after them.", "substrate": {"formula": "CrSb", "space_group": "P6_3/mmc", "lattice_lengths_A": [4.161, 4.161, 5.501], "face": "(10-11)", "cells_in_the_ending": 1, "outer_planes_before_relaxing": "Cr, CrSb at 1.4 Å, Sb at 1.8 Å", "on_the_relaxed_bare_face": "each element's outermost atom lies at a depth of 0.0 Å for Cr and 1.1 Å for Sb", "space_group_note": "The group is that without the spins. The cell was relaxed in a magnetic order of lower symmetry.", "bare_work_function_eV": 3.64}, "film": {"formula": "BaPd", "space_group": "Cmcm", "lattice_lengths_A": [4.395, 11.812, 4.611], "face": "(010)", "cells_in_the_ending": 1, "outer_planes_before_relaxing": "Ba, Pd at 0.8 Å, Pd at 2.5 Å", "on_the_relaxed_bare_face": "each element's outermost atom lies at a depth of 0.0 Å for Ba and 1.0 Å for Pd", "note": "The lattice lengths are the unstrained crystal's, and the bare levels the strained film's.", "bare_work_function_eV": 2.21}, "fit": "4 cells of BaPd(010) on 3 of CrSb(10-11), with [001] along [1-10-1], in 82.1 Å² and 80 atoms; the film is strained by +4.3% and −2.9% in the plane and −0.5% along its normal", "values": {"work_of_separation_J_per_m2": 1.32, "shortest_distance_across_A": 2.63, "contact_potential_eV": -1.44}, "standard_errors": {}, "definitions": {"work_of_separation_J_per_m2": "The energy to part the interface into two relaxed slabs, with the film still strained.", "shortest_distance_across_A": "The shortest distance between an atom of the substrate and one of the film.", "contact_potential_eV": "The film's work function less the substrate's, on the bare faces that join."}, "search": ["the learned potential PET-MAD, with D3's dispersion, relaxed 32 placings of 2 pairs of endings, and has a work of separation of 2.12 J/m² for this one", "CrSb ends, before relaxing and in one cell of its face, in Cr, CrSb at 1.4 Å, Sb at 1.8 Å", "BaPd ends, before relaxing and in one cell of its face, in Ba, Pd at 0.8 Å, Pd at 2.5 Å", "the potential has no spin, and was given V in place of Cr", "in the search, magnetic CrSb kept its bulk's structure throughout"], "other_endings": ["in the same DFT with CrSb ending in CrSb, Sb at 0.5 Å, Cr at 1.8 Å, which ranks 0.09 J/m² behind: contact potential −2.58 eV and work of separation 1.27 J/m², with a bare work function of 4.79 eV for CrSb and Ba–Cr nearest across (its joined cell's furthest atom, of Pd, moved 0.39 Å)"], "bonding": "shortest distance across 2.63 Å (Pd–Cr, the film's atom first); contacts within 1.17 times their covalent radii and 0.7 Å of both atoms' shortest: Pd–Cr 11.0 per nm² at 2.63–3.00 Å, Pd–Sb 2.4 per nm² at 2.69–3.15 Å, Ba–Cr 7.3 per nm² at 3.11–3.68 Å, Ba–Sb 9.7 per nm² at 3.35–3.93 Å", "magnetism": ["bulk CrSb is antiferromagnetic, with 3.4 µB on Cr, which came lowest from 6 collinear starts in VASP's r²SCAN before it was relaxed, by 107 meV for each magnetic atom; longer and non-collinear orders weren't tried, and the real crystal's may differ", "in our DFT code's spheres, which differ from VASP's, its magnetic atoms nearest the interface have 3.6 µB on Cr, against 3.8 µB on Cr at the bare face; inside the slab they have 3.2 µB on Cr", "CrSb's cells are counted as magnetic ones, and its slab's moments needn't cancel", "with spins started as in the bulk, the joined cell has −0.8 µB, and its parts −2.0"], "moments_of_the_structures_atoms_bohr_magnetons": [-0.08, -3.55, 0.09, 3.08, 0.01, -3.18, 0.02, 3.21, -0.01, -3.28, -0.01, 3.13, -0.02, -3.38, -0.03, 3.56, -0.09, -3.54, 0.09, 3.07, 0.01, -3.19, 0.01, 3.22, -0.01, -3.13, 0.0, 3.17, 0.01, -3.36, -0.03, 3.56, -0.08, -3.54, 0.09, 3.07, 0.01, -3.18, 0.02, 3.21, -0.01, -3.28, 0.0, 3.2, -0.02, -3.41, -0.02, 3.63, -0.0, 0.0, -0.0, 0.0, -0.0, 0.01, 0.06, 0.02, -0.0, -0.0, 0.0, -0.0, 0.0, -0.0, 0.04, 0.01, 0.0, 0.0, -0.0, 0.0, -0.0, 0.01, 0.04, 0.02, -0.0, -0.0, 0.0, -0.01, -0.0, 0.0, 0.05, -0.0], "structure": {"cell_A": [[-6.241, -6.576, 0.0], [6.241, -6.576, 0.0], [0.0, 0.0, 34.56]], "symbols": "Sb Cr Sb Cr Sb Cr Sb Cr Sb Cr Sb Cr Sb Cr Sb Cr Sb Cr Sb Cr Sb Cr Sb Cr Sb Cr Sb Cr Sb Cr Sb Cr Sb Cr Sb Cr Sb Cr Sb Cr Sb Cr Sb Cr Sb Cr Sb Cr Ba Pd Pd Ba Ba Pd Pd Ba Ba Pd Pd Ba Ba Pd Pd Ba Ba Pd Pd Ba Ba Pd Pd Ba Ba Pd Pd Ba Ba Pd Pd Ba", "substrate_atoms": 48, "positions_from_the_learned_potential_A": [[0.0, -5.43, 6.55], [-2.08, -3.62, 6.8], [-0.0, -1.81, 7.05], [-2.08, -5.92, 8.3], [-2.08, -3.46, 9.56], [-0.0, -1.65, 9.81], [-0.0, -6.42, 10.06], [-0.0, -3.95, 11.32], [0.0, -1.48, 12.57], [-0.0, -6.25, 12.83], [-2.08, -4.44, 13.08], [4.16, -8.55, 14.33], [0.0, -6.08, 15.59], [-2.08, -4.28, 15.84], [-0.0, -2.47, 16.09], [-2.08, -6.58, 17.35], [4.16, -5.43, 6.55], [2.08, -3.62, 6.8], [-2.08, -8.39, 7.05], [2.08, -5.92, 8.3], [2.08, -3.46, 9.56], [-2.08, -8.22, 9.81], [4.16, -6.42, 10.06], [-2.08, -10.53, 11.32], [-2.08, -8.06, 12.57], [4.16, -6.25, 12.83], [2.08, -4.44, 13.08], [-4.16, -8.55, 14.33], [4.16, -6.08, 15.59], [2.08, -4.28, 15.84], [-2.08, -9.04, 16.09], [2.08, -6.58, 17.35], [-4.16, -5.43, 6.55], [-0.0, -10.2, 6.8], [2.08, -8.39, 7.05], [-0.0, -12.5, 8.3], [0.0, -10.03, 9.56], [2.08, -8.22, 9.81], [-4.16, -6.42, 10.06], [2.08, -10.53, 11.32], [2.08, -8.06, 12.57], [-4.16, -6.25, 12.83], [-0.0, -11.02, 13.08], [-0.0, -8.55, 14.33], [-4.16, -6.08, 15.59], [-0.0, -10.85, 15.84], [2.08, -9.04, 16.09], [0.0, 0.0, 17.35], [1.04, -10.22, 28.01], [-5.2, -6.94, 27.01], [-3.64, -5.29, 25.53], [-0.52, -11.87, 24.7], [-3.72, -5.32, 21.8], [-0.02, -12.79, 19.87], [-4.17, -5.43, 18.27], [-2.06, -10.92, 18.83], [4.16, -6.94, 28.01], [-2.08, -3.65, 27.01], [-0.52, -2.0, 25.53], [2.6, -8.58, 24.7], [-0.48, -2.08, 22.17], [2.71, -8.58, 21.39], [3.76, -7.17, 19.13], [0.67, -8.92, 19.04], [-2.08, -6.94, 28.01], [-2.08, -10.23, 27.01], [-0.52, -8.58, 25.53], [-3.64, -8.58, 24.7], [-0.42, -8.35, 22.35], [-3.27, -8.75, 21.57], [-1.94, -6.98, 19.76], [1.73, -2.1, 18.88], [1.04, -3.65, 28.01], [1.04, -6.94, 27.01], [2.6, -5.29, 25.53], [-0.52, -5.3, 24.7], [2.51, -5.42, 21.83], [-0.47, -5.24, 21.33], [0.31, -5.73, 18.69], [-1.82, -3.46, 18.89]], "relaxed_positions_A": [[0.0, -5.43, 6.55], [-2.08, -3.62, 6.8], [0.0, -1.81, 7.05], [-2.08, -5.92, 8.3], [-2.08, -3.46, 9.56], [0.0, -1.65, 9.81], [0.0, -6.42, 10.06], [0.0, -3.95, 11.32], [0.01, -1.51, 12.59], [0.01, -6.27, 12.9], [-2.08, -4.46, 13.0], [4.16, -8.59, 14.3], [0.07, -6.18, 15.78], [-2.09, -4.46, 15.74], [-0.08, -2.55, 16.08], [-2.03, -6.57, 17.47], [4.16, -5.43, 6.55], [2.08, -3.62, 6.8], [-2.08, -8.39, 7.05], [2.08, -5.92, 8.3], [2.08, -3.46, 9.56], [-2.08, -8.22, 9.81], [4.16, -6.42, 10.06], [-2.08, -10.53, 11.32], [-2.08, -8.09, 12.62], [4.16, -6.26, 12.8], [2.08, -4.44, 13.07], [-4.17, -8.61, 14.39], [4.14, -6.06, 15.47], [2.05, -4.32, 15.9], [-2.06, -9.09, 16.17], [2.32, -6.67, 17.35], [-4.16, -5.43, 6.55], [0.0, -10.2, 6.8], [2.08, -8.39, 7.05], [0.0, -12.5, 8.3], [0.0, -10.03, 9.56], [2.08, -8.22, 9.81], [-4.16, -6.42, 10.06], [2.08, -10.53, 11.32], [2.07, -8.08, 12.59], [-4.17, -6.26, 12.89], [-0.0, -11.02, 13.06], [0.01, -8.59, 14.4], [-4.22, -6.23, 15.73], [0.02, -10.95, 15.9], [2.16, -9.18, 16.09], [-0.49, -0.09, 17.53], [1.01, -10.23, 28.22], [-5.23, -6.94, 27.21], [-3.67, -5.29, 25.73], [-0.55, -11.87, 24.9], [-3.72, -5.36, 21.91], [-0.05, -12.58, 20.16], [-4.51, -5.24, 18.21], [-2.24, -10.92, 19.01], [4.13, -6.94, 28.22], [-2.11, -3.65, 27.21], [-0.55, -2.0, 25.73], [2.57, -8.59, 24.9], [-0.5, -2.06, 22.24], [2.58, -8.66, 21.63], [3.79, -7.28, 19.6], [0.59, -8.81, 19.02], [-2.11, -6.94, 28.22], [-2.11, -10.23, 27.21], [-0.55, -8.58, 25.73], [-3.67, -8.59, 24.9], [-0.48, -8.41, 22.5], [-3.37, -8.76, 21.69], [-1.83, -7.04, 20.05], [1.73, -1.8, 18.88], [1.01, -3.65, 28.22], [1.01, -6.94, 27.21], [2.57, -5.29, 25.73], [-0.55, -5.3, 24.9], [2.46, -5.45, 22.07], [-0.46, -5.2, 21.49], [0.36, -5.69, 18.87], [-1.88, -3.53, 18.89]], "largest_force_eV_per_A": 0.054}, "notes_on_the_results": {"warnings": ["The joined cell has rearranged, moving an atom of Pd in BaPd by 2.4 Å, and another search could end elsewhere.", "The crystals have begun to react or mix, and the values include that. These atoms have lost at least half of their shortest bonds to their own crystal, and are bonded to the other: 1 Pd of BaPd (from Pd to Sb)."]}, "run_times": ["structure search with the learned potential PET-MAD and D3 (80 atoms): 154 s on 16 vCPUs (AMD EPYC).", "r²SCAN+rVV10 relaxation of a slab in our DFT code, 4 runs (32 to 80 atoms): 61 to 3,778 s each on 16 vCPUs (AMD EPYC).", "r²SCAN+rVV10 single point of a slab in our DFT code, 3 runs (32 to 80 atoms): 91 to 5,827 s each on 16 vCPUs (AMD EPYC).", "r²SCAN+rVV10 relaxation of a slab in our DFT code, 2 runs (48 atoms): 87 to 106 s each on 16 vCPUs (AMD EPYC).", "r²SCAN+rVV10 single point of a slab in our DFT code, 2 runs (48 atoms): 58 to 94 s each on 16 vCPUs (AMD EPYC)."]}